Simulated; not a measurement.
{"material": "amorphous Ge₄₉Te₃₂Se₁₉", "family": "infrared chalcogenide glasses", "design": {"base": "Ge", "second": "Te", "second_percent": 32, "third": "Se", "third_percent": 19, "fourth": null, "fourth_percent": 0}, "nominal_atomic_percent": {"Ge": 49.0, "Se": 19.0, "Te": 32.0}, "method": "One cell of this glass, which learned potentials quenched from the melt and DFT then relaxed. One cell's values scatter about the glass's. The melts were cooled under a load, which was chosen to bring six trial glasses near their measured densities. So fast a quench leaves more disorder than a real glass has, and the composition may really crystallise or unmix. The cells were relaxed in r²SCAN+rVV10 at one k-point, without spin, first by VASP and then more tightly by our DFT code, which moved this cell's atoms by up to 0.08 Å. The density, the neighbours, the spectrum and HSE06's levels are our DFT code's, of the cells as it left them. The moduli, the formation energy and any dielectric constant are VASP's, of the cells as VASP had left them. A cell counts as relaxed if no force is over 0.15 eV/Å. A learned potential proposes how the ions follow a strain or a field, and directions in which it slides are pinned. That can leave one cell's modulus a fifth too high. The moduli are Voigt's averages, an upper bound. Neighbours are counted within 0.4 Å of the sum of their covalent radii but not across four-membered rings, and their means are over the atoms. The mean bond length averages each kind of bond's median. The formation energy is from the elements' crystals and molecules, whose runs had their own cutoff and k-meshes, with no correction. The electrons' responses are plain r²SCAN's. The spectrum is our DFT code's, of independent electrons on a 2×2×2 mesh, with the empty bands raised by HSE06's shift. Tauc's line is fitted where α is 100,000 to 400,000 per cm. The index is at 1550 nm, from that spectrum alone. The index leaves out the defects' absorption, below the Tauc gap or under 0.25 eV in r²SCAN. A nearly gapless cell's index can be a fifth from the others'. In plain r²SCAN this cell's gap is 0.25 eV at Γ, but 0.09 eV on the spectrum's mesh, so a gap at Γ overstates its band gap.", "check_against_measurements": {"summary": "Against measurements on chalcogenide films and glasses, this method's mean error, and its root-mean-square error in a change, were: density 3% low and 4% (32 cases, and 1 with no value); Young's modulus 14% low and 20% (32 cases); index 7% high and 11% (18 cases); dielectric constant κ 4% high and 24% (8 cases, and 2 with no value); Tauc gap 22% low and 29% (27 cases). Over amorphous materials of all sorts, they were 1% high and 2% for 50 bond lengths, and 1% high and 13% for 53 coordination numbers. Between like materials the Tauc gap did no better than predicting no change. There were too few cases to judge dielectric constant κ. No formation energy or thermal conductivity was compared. The check didn't have our DFT code's relaxation, spectra and levels, so the errors with those are untested.", "properties": {"density": {"bar": "met", "least_change_taken_as_resolved": "10%"}, "Young's modulus": {"bar": "missed, with an error in a change of 20%, against a bar of 13% and 44% for predicting no change", "least_change_taken_as_resolved": "22%"}, "refractive index": {"bar": "missed, with an error in a change of 11%, against a bar of 3.5% and 22% for predicting no change", "least_change_taken_as_resolved": "13%"}, "mean bond length": {"bar": "missed, with an error in a change of 2.7% among films, against a bar of 2% and 22% for predicting no change", "least_change_taken_as_resolved": "4%"}, "mean coordination number": {"bar": "missed, with an error in a change of 13% (15% among films), against a bar of 10% and 69% for predicting no change", "least_change_taken_as_resolved": "17%"}}, "failed": {"Tauc gap, between like materials": "an error in a change of 29%, against a bar of 9% and 24% for predicting no change"}}, "atoms_in_the_cell": {"Ge": 49, "Se": 19, "Te": 32}, "density_g_per_cm3": 5.323, "youngs_modulus_gpa": null, "mean_coordination": 2.94, "mean_bond_length_angstrom": 2.629, "formation_energy_ev_per_atom": -0.013, "refractive_index": 4.277, "tauc_gap_ev": 0.611, "bulk_modulus_gpa": null, "shear_modulus_gpa": null, "hse06_gap_between_levels_at_gamma_ev": 0.398, "failures": ["It gave no response to a field. As VASP had left it, its gap in r²SCAN is under 0.25 eV, which is too narrow for a finite field."], "structure_from_the_learned_potential": {"cubic_cell_side_angstrom": 14.226, "positions_angstrom": {"Ge": [[12.126, 6.455, 11.591], [13.266, 6.477, 2.482], [2.454, 13.617, 10.705], [8.546, 4.913, 1.682], [4.426, 13.134, 0.379], [1.0, 6.524, 8.237], [13.266, 8.062, 7.32], [11.324, 2.317, 11.732], [14.149, 12.055, 4.517], [8.302, 0.565, 2.156], [7.543, 4.676, 13.071], [9.723, 8.491, 3.686], [4.24, 6.161, 12.254], [2.798, 4.568, 3.121], [9.505, 8.623, 14.025], [12.274, 4.249, 8.662], [6.689, 13.27, 13.257], [5.964, 10.03, 2.398], [0.889, 10.327, 7.855], [9.811, 9.657, 7.393], [13.07, 8.169, 0.541], [2.533, 12.053, 6.953], [13.847, 11.111, 11.466], [8.63, 12.485, 5.054], [8.47, 2.676, 9.719], [5.091, 12.682, 7.464], [0.809, 0.992, 9.507], [13.513, 13.433, 6.491], [2.313, 13.352, 13.221], [8.668, 11.396, 11.202], [5.166, 2.183, 8.67], [10.345, 6.423, 9.727], [6.743, 6.558, 8.929], [1.585, 6.703, 10.724], [11.674, 2.777, 2.44], [3.385, 3.861, 5.573], [6.745, 3.392, 5.752], [6.279, 1.857, 1.609], [1.686, 4.261, 7.425], [2.202, 8.637, 4.464], [8.297, 11.057, 8.781], [3.144, 9.605, 13.853], [1.659, 2.632, 1.806], [11.101, 11.305, 5.983], [5.803, 9.225, 6.181], [3.694, 6.67, 1.912], [11.32, 6.572, 4.028], [10.856, 12.821, 13.457], [13.0, 1.099, 3.675]], "Se": [[3.598, 8.016, 10.936], [2.139, 5.113, 12.482], [2.294, 12.005, 4.518], [13.88, 3.125, 7.124], [1.428, 0.084, 7.197], [8.18, 7.312, 2.169], [11.425, 8.697, 8.931], [1.901, 8.028, 1.103], [9.247, 13.678, 11.708], [3.812, 11.109, 1.623], [11.196, 6.631, 13.879], [9.506, 4.103, 11.538], [8.567, 0.687, 4.475], [0.975, 1.9, 4.034], [11.915, 0.775, 5.766], [11.833, 6.279, 6.33], [14.004, 8.036, 11.608], [4.621, 8.026, 3.717], [5.171, 5.198, 6.405]], "Te": [[4.591, 1.478, 6.025], [13.046, 13.778, 11.84], [0.532, 0.997, 13.602], [0.934, 6.084, 4.332], [12.991, 13.067, 2.432], [5.995, 11.558, 4.716], [10.186, 1.664, 0.639], [5.576, 6.95, 0.101], [8.329, 7.783, 10.807], [8.203, 7.921, 6.334], [5.006, 13.964, 9.988], [13.448, 4.179, 1.139], [10.867, 10.348, 12.137], [5.791, 10.312, 8.693], [4.153, 0.599, 2.398], [13.391, 4.112, 11.278], [11.17, 9.767, 1.673], [12.485, 12.009, 8.341], [13.137, 9.662, 4.9], [6.232, 4.08, 2.94], [2.81, 8.253, 7.237], [8.523, 4.687, 7.924], [2.098, 11.04, 10.206], [8.052, 12.399, 1.226], [11.002, 1.838, 9.066], [6.132, 2.356, 13.322], [2.706, 2.954, 9.506], [10.073, 4.213, 3.958], [5.837, 4.673, 10.83], [6.557, 10.654, 12.522], [0.864, 11.216, 13.896], [8.373, 13.377, 7.611]]}}, "structure_relaxed_by_dft": {"cubic_cell_side_angstrom": 14.181, "positions_angstrom": {"Ge": [[12.107, 6.385, 11.531], [13.245, 6.468, 2.368], [2.393, 13.602, 10.699], [8.578, 4.949, 1.776], [4.472, 13.125, 0.367], [0.915, 6.498, 8.221], [13.184, 8.137, 7.369], [11.376, 2.282, 11.769], [14.112, 11.89, 4.502], [8.272, 0.544, 2.21], [7.543, 4.672, 13.077], [9.777, 8.604, 3.769], [4.321, 6.103, 12.181], [2.859, 4.516, 2.995], [9.486, 8.632, 14.004], [12.258, 4.173, 8.743], [6.69, 13.353, 13.237], [6.197, 10.13, 2.394], [0.932, 10.251, 7.845], [9.548, 9.631, 7.227], [13.016, 8.196, 0.468], [2.542, 12.017, 6.926], [13.846, 10.994, 11.561], [8.627, 12.6, 5.277], [8.508, 2.67, 9.597], [5.104, 12.793, 7.598], [0.712, 1.027, 9.468], [13.393, 13.263, 6.45], [2.33, 13.302, 13.241], [8.602, 11.372, 11.184], [5.063, 2.282, 8.605], [10.124, 6.294, 9.743], [6.655, 6.465, 8.864], [1.595, 6.583, 10.721], [11.637, 2.755, 2.395], [3.306, 3.892, 5.488], [6.595, 3.393, 5.888], [6.254, 1.879, 1.723], [1.534, 4.259, 7.239], [2.238, 8.575, 4.158], [8.188, 11.06, 8.771], [3.259, 9.502, 13.842], [1.728, 2.49, 1.787], [10.941, 11.045, 5.636], [5.565, 9.407, 6.124], [3.875, 6.616, 1.892], [11.356, 6.642, 4.021], [10.918, 12.728, 13.339], [12.917, 1.037, 3.618]], "Se": [[3.663, 7.863, 10.75], [2.244, 5.067, 12.577], [2.321, 11.954, 4.495], [13.706, 3.055, 7.057], [1.323, 0.032, 7.181], [8.264, 7.353, 2.224], [11.109, 8.527, 8.742], [2.009, 8.016, 1.258], [9.286, 13.634, 11.604], [3.984, 11.057, 1.605], [11.156, 6.644, 13.865], [9.501, 4.033, 11.477], [8.505, 0.765, 4.543], [0.931, 1.855, 4.021], [11.821, 0.671, 5.689], [12.283, 6.183, 6.166], [13.994, 8.0, 11.551], [4.769, 7.937, 3.688], [5.019, 5.239, 6.486]], "Te": [[4.44, 1.525, 5.947], [13.081, 13.693, 11.76], [0.568, 1.009, 13.729], [1.008, 6.018, 4.178], [12.908, 12.933, 2.418], [6.084, 11.695, 4.711], [10.109, 1.653, 0.612], [5.675, 7.04, 0.008], [8.122, 7.794, 10.781], [7.839, 7.944, 6.215], [4.968, 14.107, 10.078], [13.399, 4.144, 1.078], [10.791, 10.249, 12.02], [5.659, 10.349, 8.697], [4.104, 0.592, 2.435], [13.484, 4.01, 11.262], [11.171, 9.808, 1.68], [12.089, 11.87, 8.153], [13.356, 9.361, 4.8], [6.282, 4.075, 3.113], [2.671, 8.178, 7.188], [8.609, 4.771, 7.819], [2.061, 10.988, 10.25], [8.049, 12.334, 1.22], [11.082, 1.732, 9.101], [5.976, 2.496, 13.424], [2.596, 3.051, 9.377], [10.128, 4.259, 3.983], [5.894, 4.533, 10.788], [6.427, 10.734, 12.502], [0.964, 11.139, 13.956], [8.122, 13.492, 7.768]]}}, "structure_as_vasp_had_left_it": {"cubic_cell_side_angstrom": 14.197, "positions_angstrom": {"Ge": [[12.084, 6.338, 11.584], [13.268, 6.494, 2.372], [2.391, 13.613, 10.706], [8.597, 4.977, 1.762], [4.47, 13.137, 0.361], [0.92, 6.503, 8.229], [13.2, 8.134, 7.405], [11.386, 2.254, 11.766], [14.135, 11.915, 4.495], [8.285, 0.552, 2.206], [7.549, 4.677, 13.081], [9.784, 8.624, 3.789], [4.304, 6.107, 12.2], [2.872, 4.529, 2.992], [9.474, 8.649, 14.062], [12.268, 4.164, 8.743], [6.695, 13.369, 13.241], [6.186, 10.148, 2.395], [0.9, 10.271, 7.855], [9.595, 9.639, 7.252], [13.02, 8.223, 0.466], [2.539, 12.021, 6.936], [13.843, 11.005, 11.563], [8.638, 12.6, 5.248], [8.505, 2.651, 9.616], [5.117, 12.787, 7.613], [0.711, 1.023, 9.469], [13.427, 13.293, 6.445], [2.326, 13.31, 13.253], [8.615, 11.387, 11.199], [5.079, 2.286, 8.626], [10.152, 6.281, 9.757], [6.667, 6.484, 8.869], [1.564, 6.576, 10.743], [11.659, 2.776, 2.391], [3.319, 3.896, 5.488], [6.617, 3.421, 5.867], [6.263, 1.883, 1.712], [1.537, 4.261, 7.24], [2.229, 8.584, 4.201], [8.209, 11.063, 8.782], [3.264, 9.517, 13.84], [1.749, 2.494, 1.78], [10.993, 11.052, 5.656], [5.593, 9.386, 6.14], [3.857, 6.643, 1.888], [11.376, 6.664, 4.028], [10.922, 12.751, 13.37], [12.94, 1.054, 3.613]], "Se": [[3.617, 7.888, 10.801], [2.233, 5.048, 12.587], [2.332, 11.951, 4.502], [13.722, 3.056, 7.045], [1.347, 0.04, 7.176], [8.26, 7.379, 2.245], [11.15, 8.547, 8.788], [1.993, 8.014, 1.209], [9.287, 13.653, 11.629], [3.972, 11.077, 1.609], [11.147, 6.656, 13.929], [9.51, 4.031, 11.486], [8.515, 0.767, 4.541], [0.945, 1.865, 4.019], [11.84, 0.678, 5.686], [12.304, 6.194, 6.179], [13.953, 7.979, 11.548], [4.75, 7.969, 3.688], [5.027, 5.257, 6.481]], "Te": [[4.478, 1.534, 5.954], [13.092, 13.713, 11.774], [0.588, 1.025, 13.744], [1.006, 6.016, 4.189], [12.945, 12.965, 2.405], [6.075, 11.691, 4.725], [10.124, 1.673, 0.608], [5.673, 7.039, 0.012], [8.158, 7.797, 10.786], [7.89, 7.942, 6.236], [4.975, 14.116, 10.095], [13.426, 4.166, 1.076], [10.794, 10.264, 12.06], [5.677, 10.338, 8.718], [4.108, 0.598, 2.435], [13.507, 3.979, 11.265], [11.182, 9.842, 1.697], [12.141, 11.893, 8.167], [13.355, 9.389, 4.838], [6.289, 4.093, 3.083], [2.67, 8.195, 7.18], [8.608, 4.755, 7.838], [2.055, 10.994, 10.256], [8.057, 12.352, 1.221], [11.086, 1.719, 9.092], [5.992, 2.481, 13.42], [2.597, 3.048, 9.385], [10.146, 4.279, 3.982], [5.886, 4.55, 10.797], [6.436, 10.74, 12.516], [0.951, 11.142, 13.963], [8.131, 13.49, 7.754]]}}, "notes_on_the_results": {"why_null": "Values of youngs_modulus_gpa, bulk_modulus_gpa and shear_modulus_gpa that aren't known to be sound are left out."}, "run_times": ["melt and quench on a learned NEP in LAMMPS, and an anneal on PET-MAD-S 1.6, 6 runs (100 atoms): 1,117 to 1,456 s each on 4 vCPUs (AMD EPYC).", "r²SCAN+rVV10 relaxation in our DFT code, 6 runs (100 atoms): 59 to 103 s each on 8 vCPUs (AMD EPYC).", "r²SCAN optical spectrum and HSE06 levels in our DFT code, 6 runs (100 atoms): 125 to 162 s each on 16 vCPUs (AMD EPYC)."]}